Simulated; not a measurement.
{"material": "amorphous SiO₂/largely crystalline HfO₂ with an oxide layer of 50% Ta and 50% V", "family": "dipole layers between amorphous silica and largely crystalline hafnia", "design": {"dopant": "Ta", "codopant": "V", "share": 50}, "added_cations_1e14_per_cm2": {"Ta": 3.63, "V": 3.63}, "method": "Learned potentials made this structure. NEP89 quenched the two films, and PET-MAD relaxed them, and then, with every mass set to 25 u, melted the middle of the stack at 5000 K, held it at 3200 K for 4.5 ps, cooled it to 1400 K in 9 ps and then to 100 K, and relaxed it. r²SCAN at 500 eV (PAW, Γ point, dipole correction) then relaxed it for up to 12 steps, towards 0.12 eV/Å. Atoms tagged 0 stayed where the potentials put them, and those tagged 2 moved as one body. The undoped stacks' and crystalline oxides' values were calculated beforehand in the DFT code, with the same PAW files. A threshold shift is the vacuum step of a blank, which is the same stack with a layer of HfO₂, less this stack's.", "check_against_measurements": "This method missed its check: for six elements, differences between mean shifts were 0.32 V off, where 0.25 was allowed and predicting no change gives 0.44. That supports a large change's direction, and not its size. The other quantities are unchecked. No measured shift was compared for V.", "limits": "There is no silicon channel, gate metal or fixed charge, and the layer was put at the interface by hand. The potentials have no explicit long-range electrostatics. PET-MAD's energies favour large dipoles more than r²SCAN's do, so it probably exaggerates differences between layers. The slab's free faces can set its gap. The melt's height is fixed by an assumed volume for each oxide, which the added thickness mostly repeats.", "note": "This is one small glass. Its step scatters from glass to glass by 0.6 to 1.2 V, depending on the layer, so only the mean of many is a prediction. A state's shares are as the DFT code divides it among the atoms, and another division would give other shares.", "zero_of_the_shifts": "The blank only adds HfO₂ to HfO₂, which should shift nothing, yet its vacuum step lies 0.26 ± 0.05 V from that of the stack with no layer, for an unknown cause. So the zero of these shifts is unsure by about that much, and those from the blank were mostly more negative than the measured ones.", "threshold_shift_of_all_cells_V": {"mean": -0.324, "standard_error": 0.056, "cells": 124, "mean_from_the_stack_with_no_layer": -0.07}, "r2SCAN": {"vacuum_step_hafnia_less_silica_eV": -0.846, "slab_gap_eV": 2.227, "highest_filled_state_shares": {"O": 0.92, "Si": 0.0, "Hf": 0.05, "V": 0.02, "Ta": 0.0}, "lowest_empty_state_shares": {"O": 0.24, "Si": 0.0, "Hf": 0.03, "V": 0.73, "Ta": 0.0}, "threshold_shift_V": -0.984, "largest_force_left_eV_per_angstrom": 0.104, "dopants": {"Ta": {"effective_coordination_number": 4.88, "oxygen_bond_angstrom": 1.924, "share_of_its_oxygens_on_Si": 0.06, "share_of_its_oxygens_on_Hf": 0.5}, "V": {"effective_coordination_number": 3.99, "oxygen_bond_angstrom": 1.738, "share_of_its_oxygens_on_Si": 0.17, "share_of_its_oxygens_on_Hf": 0.5}}, "Si_O_Si_bridges": 46, "oxygens_on_one_Si": 4, "O_O_bonds": 0}, "structure_from_the_learned_potentials": {"cell_angstrom": [10.5, 10.5, 30.0], "elements": "O O Si O O Si O O O O Si Si O Si O O Si Si Si O Si O O O Si Si O O O O Si Si O O O O Si O O O O O Si O Si Si O Si O O O O Si O O O O O O O O Si O Si Si Si O O Si O O O O O Hf O O O O O O Hf Hf Hf Hf O Hf Hf O O O O O O O Hf O Hf O O O O O O Hf O Hf Hf O O Hf O Hf O O O O O Hf Hf Hf O O Hf O O O Hf O O O Hf Hf O O Hf O O O O Hf Hf O O O O O V Ta O O O O O Ta O O O O V O O Ta V Ta O O V O O O O", "tags": "1001110011011110011100101001010001101000000101000011000101100111111101012112212121111221111122222121122112221122212211111111222211122122121122221111111111111111111111111111", "positions_angstrom": [[10.076, 5.6, 10.318], [4.109, 6.675, 7.462], [1.584, 4.051, 7.986], [9.374, 10.009, 12.157], [8.074, 9.379, 9.974], [0.778, 4.573, 10.79], [2.352, 7.379, 5.709], [8.678, 5.124, 7.603], [3.703, 2.208, 10.059], [8.587, 3.321, 9.685], [1.629, 8.667, 6.43], [8.746, 5.938, 11.251], [2.63, 7.494, 12.882], [1.693, 8.983, 9.581], [6.8, 10.218, 12.106], [1.655, 8.47, 8.056], [7.398, 9.168, 8.519], [3.678, 7.764, 11.642], [8.123, 0.429, 12.674], [3.155, 3.19, 12.462], [3.836, 0.393, 6.287], [2.869, 3.189, 7.518], [3.268, 5.161, 14.138], [0.127, 3.354, 7.821], [2.241, 4.236, 13.271], [7.943, 5.652, 6.239], [7.91, 9.407, 5.419], [0.209, 8.911, 10.196], [6.96, 10.434, 7.598], [2.732, 8.032, 10.366], [5.672, 6.67, 7.882], [6.789, 10.482, 5.978], [5.194, 10.15, 5.737], [2.27, 10.499, 9.725], [4.472, 9.085, 12.187], [5.534, 3.272, 6.644], [9.298, 8.909, 10.964], [0.074, 8.82, 5.942], [6.182, 8.06, 8.578], [6.534, 6.389, 6.551], [7.602, 4.289, 5.366], [2.514, 9.981, 6.035], [3.943, 3.288, 6.288], [4.97, 10.422, 10.095], [9.007, 8.393, 6.144], [5.278, 10.41, 11.689], [3.984, 0.674, 7.893], [2.973, 6.073, 6.456], [8.116, 2.613, 7.269], [3.692, 1.853, 5.534], [0.13, 3.118, 11.197], [1.795, 4.384, 9.565], [9.042, 3.619, 8.117], [3.614, 4.779, 5.634], [7.008, 1.477, 5.333], [4.657, 6.538, 11.162], [8.846, 6.849, 5.592], [1.532, 5.128, 12.102], [7.196, 6.056, 10.832], [8.65, 8.45, 7.743], [5.913, 5.393, 8.85], [3.701, 0.714, 9.443], [8.67, 4.543, 12.125], [9.005, 3.162, 11.278], [4.321, 2.75, 11.46], [5.73, 5.466, 10.503], [9.062, 7.471, 11.701], [5.347, 3.991, 11.112], [7.038, 2.917, 6.103], [8.324, 1.926, 12.065], [1.665, 5.462, 7.208], [4.942, 1.427, 12.2], [0.49, 6.037, 24.66], [9.287, 6.062, 20.938], [2.653, 4.231, 20.524], [8.13, 7.778, 22.652], [5.41, 0.782, 22.847], [1.324, 4.279, 18.981], [8.174, 2.526, 24.606], [4.053, 9.475, 21.103], [0.484, 2.537, 24.666], [3.036, 0.609, 17.31], [2.597, 7.751, 20.581], [0.135, 5.964, 19.215], [5.246, 6.184, 19.278], [0.483, 9.539, 24.667], [6.882, 4.277, 24.233], [8.051, 7.823, 20.524], [9.392, 0.86, 19.084], [8.829, 7.954, 15.01], [4.073, 8.058, 19.106], [6.788, 6.086, 20.634], [8.13, 4.275, 22.648], [8.174, 9.523, 24.612], [5.409, 4.282, 22.843], [1.632, 7.788, 24.238], [0.16, 0.785, 22.85], [2.672, 0.767, 20.546], [2.88, 7.794, 22.651], [4.038, 2.406, 20.843], [5.438, 4.512, 15.758], [8.13, 0.774, 22.654], [5.409, 7.786, 22.845], [9.292, 2.569, 20.973], [5.389, 2.684, 18.93], [0.157, 7.787, 22.851], [4.294, 2.533, 23.132], [6.88, 7.778, 24.236], [6.371, 0.49, 19.147], [6.472, 8.138, 19.13], [1.63, 0.787, 24.241], [8.179, 6.022, 24.606], [9.545, 2.532, 23.135], [6.528, 4.6, 18.629], [5.733, 2.531, 24.66], [2.926, 9.539, 24.611], [4.179, 4.387, 19.206], [3.98, 0.182, 19.121], [7.93, 4.342, 20.482], [0.025, 9.674, 18.839], [0.112, 2.613, 19.192], [1.456, 9.47, 20.387], [0.311, 6.364, 14.299], [7.962, 0.858, 20.539], [2.881, 4.285, 22.647], [2.931, 6.037, 24.602], [2.928, 2.54, 24.609], [9.547, 6.031, 23.134], [10.429, 0.989, 14.72], [9.167, 9.585, 20.95], [4.058, 6.176, 20.959], [9.543, 9.534, 23.138], [6.879, 0.777, 24.238], [8.074, 0.197, 14.279], [5.737, 6.031, 24.657], [4.298, 6.034, 23.129], [9.278, 4.291, 18.99], [0.159, 4.282, 22.849], [10.41, 6.157, 17.103], [1.478, 6.018, 20.854], [1.635, 4.285, 24.236], [4.293, 9.535, 23.136], [5.732, 9.53, 24.664], [2.88, 0.791, 22.654], [4.201, 2.148, 17.494], [7.642, 6.211, 16.925], [1.131, 3.551, 14.228], [3.793, 5.266, 15.864], [3.039, 8.001, 17.368], [6.619, 9.575, 21.086], [1.623, 9.354, 17.478], [6.822, 2.633, 20.485], [9.573, 7.864, 19.103], [2.541, 7.059, 15.702], [7.053, 4.27, 16.682], [2.308, 1.457, 15.618], [6.902, 2.576, 17.35], [1.806, 7.166, 18.701], [2.823, 4.276, 16.573], [5.502, 9.567, 19.75], [4.029, 9.435, 16.696], [8.534, 4.411, 15.437], [9.532, 9.746, 15.132], [0.838, 2.244, 15.429], [9.152, 6.22, 15.818], [1.518, 1.045, 18.731], [0.198, 2.613, 16.932], [1.558, 7.449, 14.267], [4.362, 6.419, 17.236], [1.477, 2.503, 20.761], [0.799, 8.939, 14.544], [9.556, 9.843, 16.917]]}, "structure_after_r2SCAN": {"cell_angstrom": [10.5, 10.5, 30.0], "elements": "O O Si O O Si O O O O Si Si O Si O O Si Si Si O Si O O O Si Si O O O O Si Si O O O O Si O O O O O Si O Si Si O Si O O O O Si O O O O O O O O Si O Si Si Si O O Si O O O O O Hf O O O O O O Hf Hf Hf Hf O Hf Hf O O O O O O O Hf O Hf O O O O O O Hf O Hf Hf O O Hf O Hf O O O O O Hf Hf Hf O O Hf O O O Hf O O O Hf Hf O O Hf O O O O Hf Hf O O O O O V Ta O O O O O Ta O O O O V O O Ta V Ta O O V O O O O", "tags": "1001110011011110011100101001010001101000000101000011000101100111111101012112212121111221111122222121122112221122212211111111222211122122121122221111111111111111111111111111", "positions_angstrom": [[10.208, 5.688, 10.386], [4.109, 6.675, 7.462], [1.584, 4.051, 7.986], [9.513, 10.1, 12.088], [8.124, 9.392, 9.96], [0.92, 4.66, 10.826], [2.352, 7.379, 5.709], [8.678, 5.124, 7.603], [3.774, 2.217, 10.097], [8.677, 3.377, 9.703], [1.629, 8.667, 6.43], [8.845, 6.007, 11.261], [2.806, 7.645, 12.764], [1.788, 8.967, 9.58], [6.956, 10.281, 12.198], [1.655, 8.47, 8.056], [7.398, 9.168, 8.519], [3.858, 7.792, 11.523], [8.301, 0.522, 12.679], [3.408, 3.325, 12.514], [3.836, 0.393, 6.287], [2.869, 3.189, 7.518], [3.671, 5.46, 14.02], [0.127, 3.354, 7.821], [2.603, 4.51, 13.243], [7.943, 5.652, 6.239], [7.91, 9.407, 5.419], [0.31, 8.891, 10.216], [6.96, 10.434, 7.598], [2.889, 7.99, 10.252], [5.672, 6.67, 7.882], [6.789, 10.482, 5.978], [5.194, 10.15, 5.737], [2.411, 10.46, 9.79], [4.691, 9.086, 12.048], [5.534, 3.272, 6.644], [9.374, 8.955, 10.947], [0.074, 8.82, 5.942], [6.182, 8.06, 8.578], [6.534, 6.389, 6.551], [7.602, 4.289, 5.366], [2.514, 9.981, 6.035], [3.943, 3.288, 6.288], [5.169, 10.522, 10.048], [9.007, 8.393, 6.144], [5.47, 10.453, 11.652], [3.984, 0.674, 7.893], [2.973, 6.073, 6.456], [8.116, 2.613, 7.269], [3.692, 1.853, 5.534], [0.239, 3.239, 11.28], [1.843, 4.393, 9.548], [9.042, 3.619, 8.117], [3.614, 4.779, 5.634], [7.008, 1.477, 5.333], [4.794, 6.514, 11.158], [8.846, 6.849, 5.592], [1.803, 5.261, 12.032], [7.329, 6.068, 10.729], [8.65, 8.45, 7.743], [5.913, 5.393, 8.85], [3.809, 0.728, 9.461], [8.742, 4.624, 12.143], [9.113, 3.256, 11.295], [4.473, 2.771, 11.462], [5.857, 5.453, 10.489], [9.093, 7.545, 11.721], [5.541, 3.962, 11.077], [7.038, 2.917, 6.103], [8.426, 2.001, 12.022], [1.665, 5.462, 7.208], [5.055, 1.433, 12.197], [1.152, 6.521, 24.544], [9.921, 6.53, 20.839], [3.274, 4.714, 20.424], [8.792, 8.263, 22.535], [6.072, 1.267, 22.73], [1.942, 4.75, 18.895], [8.836, 3.011, 24.49], [4.73, 9.951, 20.97], [1.146, 3.022, 24.549], [3.668, 1.069, 17.191], [3.259, 8.216, 20.465], [0.761, 6.431, 19.134], [5.881, 6.626, 19.124], [1.145, 10.024, 24.55], [7.544, 4.762, 24.117], [8.684, 8.293, 20.417], [10.048, 1.319, 18.992], [9.28, 8.321, 14.996], [4.718, 8.537, 18.958], [7.434, 6.545, 20.459], [8.792, 4.76, 22.532], [8.836, 10.008, 24.496], [6.071, 4.767, 22.727], [2.294, 8.273, 24.121], [0.822, 1.269, 22.733], [3.316, 1.243, 20.438], [3.542, 8.278, 22.534], [4.691, 2.878, 20.73], [5.935, 4.907, 15.613], [8.792, 1.259, 22.537], [6.071, 8.27, 22.729], [9.931, 3.036, 20.865], [5.953, 3.085, 18.848], [0.819, 8.272, 22.734], [4.956, 3.018, 23.016], [7.542, 8.263, 24.12], [7.052, 0.919, 19.018], [7.114, 8.614, 19.009], [2.292, 1.272, 24.124], [8.841, 6.507, 24.49], [10.207, 3.016, 23.019], [7.094, 4.973, 18.522], [6.395, 3.015, 24.544], [3.588, 10.024, 24.495], [4.782, 4.842, 19.102], [4.664, 0.712, 19.007], [8.555, 4.792, 20.372], [0.665, 10.128, 18.773], [0.745, 3.078, 19.11], [2.135, 9.946, 20.288], [0.726, 6.673, 14.3], [8.609, 1.321, 20.432], [3.543, 4.77, 22.531], [3.593, 6.522, 24.485], [3.59, 3.025, 24.493], [10.209, 6.516, 23.018], [10.804, 1.368, 14.647], [9.845, 10.057, 20.833], [4.723, 6.662, 20.825], [10.205, 10.019, 23.022], [7.541, 1.262, 24.122], [8.419, 0.429, 14.284], [6.399, 6.516, 24.541], [4.96, 6.519, 23.013], [9.901, 4.754, 18.901], [0.821, 4.767, 22.733], [10.97, 6.613, 17.052], [2.125, 6.5, 20.767], [2.297, 4.77, 24.119], [4.955, 10.019, 23.02], [6.394, 10.015, 24.548], [3.542, 1.276, 22.538], [4.803, 2.635, 17.334], [8.136, 6.593, 16.919], [1.5, 3.935, 14.274], [4.303, 5.67, 15.733], [3.655, 8.448, 17.24], [7.288, 10.038, 20.98], [2.251, 9.815, 17.396], [7.462, 3.076, 20.357], [10.201, 8.328, 19.017], [3.078, 7.465, 15.591], [7.543, 4.66, 16.574], [2.749, 1.811, 15.536], [7.481, 2.968, 17.225], [2.44, 7.633, 18.607], [3.373, 4.7, 16.513], [6.158, 10.03, 19.633], [4.631, 9.882, 16.555], [9.042, 4.841, 15.365], [9.98, 10.115, 15.105], [1.265, 2.582, 15.389], [9.653, 6.626, 15.821], [2.183, 1.527, 18.632], [0.693, 2.999, 16.898], [1.95, 7.773, 14.25], [4.928, 6.841, 17.089], [2.127, 2.969, 20.674], [1.216, 9.29, 14.459], [10.116, 10.218, 16.88]]}, "run_times": ["melt and quench of 2 cells with the learned potential PET-MAD, 64 runs (172 atoms): 1,992 to 7,139 s each on 4 vCPUs (AMD EPYC, Intel Xeon).", "r²SCAN relaxation, 128 runs (172 atoms): 123 to 1,000 s each on 16 vCPUs (AMD EPYC, Intel Xeon).", "HSE06 single point, 4 runs (172 atoms): 624 to 1,039 s each on 16 vCPUs (AMD EPYC, Intel Xeon)."]}